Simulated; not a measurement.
{"formula": "CrP", "space_group": "Pnma", "property": "phonon-limited electrical resistivity", "method": {"name": "An attempt at harmonic phonons and their coupling to each spin's electrons by linear response in PBEsol, without spin–orbit coupling", "program": "dft", "known_error": "It leaves out magnons and disorder of the spins, and in our tests it gave 0.24 to 0.79 times the measured resistivities of seven magnets that are ordered at 300 K, and Fe's current a polarisation of 21%, against 77% measured in a film (arXiv:2412.20531)."}, "notes": ["It's in PBEsol since we don't run r²SCAN's linear response on magnets.", "The remaining notes are on the crystal's structure and ground state.", "A non-collinear magnetic order, of which none was calculated, may be lower.", "r²SCAN can give a metal moments that are too large, or that the real one lacks, and can choose the wrong order."], "caution": "The crystal's structure or ground state is in some doubt; see the notes after the results.", "structure": {"cell": {"a": 5.367, "b": 3.481, "c": 5.962}, "sites": [["Cr", "4c", 0.0124, 0.25, 0.2078], ["P", "4c", 0.1995, 0.25, 0.5785]], "relaxed_in": "r²SCAN", "starting_structure": "a calculated one from the Materials Project"}, "values": {"resistivity_300K_microohm_cm": null}, "ground_state": {"method": "r²SCAN", "program": "dft", "energy_above_hull_meV_per_atom": 0, "magnetic_order": "antiferromagnetic"}, "notes_on_the_results": {"notes": ["No value is given. PBEsol loses its moments, so the response would be of another state than the ground state's. Either state may be the real one.", "The remaining notes are on the crystal's structure and ground state.", "Learned potentials relaxed some other structures of this formula and put them higher, and DFT didn't calculate them, so one may still be lower."]}, "run_times": {"this_property": ["PBEsol single point, 3 runs (8 atoms): from 14 s (90 k-points, spin-polarised) to 57 s (924 k-points, spin-polarised) on 4 vCPUs (Intel Xeon), summing to 93 s.", "PBEsol relaxation (8 atoms, 350 k-points, spin-polarised, 9 steps): 16 s on 16 vCPUs (AMD EPYC).", "PBEsol relaxation (8 atoms, 400 k-points, 3 steps): 16 s on 4 vCPUs (Intel Xeon).", "Together these used 12 vCPU-minutes."]}}